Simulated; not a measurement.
{"formula": "LiScO2", "space_group": "I4_1/amd", "property": "large polarons", "method": {"name": "r²SCAN, by Fröhlich's model and Feynman's solution of it, from the band masses, the Born charges and the vibrations at Γ", "program": "dft", "known_error": "In our tests on six simple semiconductors and halides, the electrons' coupling lay within 20% of the value that follows from measurements in five (listed by Devreese, arXiv:cond-mat/0004497) and was half of it in CuCl (whose measured phonon we took from memory), and holes, edges of d or f bands and compounds of Pb, Bi or Po weren't tested."}, "notes": ["Masses are in electron masses, at the polar phonons' energy from each band edge, and α is the Fröhlich coupling. The model leaves out short-range forces, which can trap a carrier whatever its α.", "Here k is in the reciprocal vectors of the cell that is given.", "The remaining notes are on the crystal's structure and ground state.", "The gap in r²SCAN is typically 20 to 30% too narrow, by our tests."], "caution": "The crystal's structure or ground state is in some doubt; see the notes after the results.", "structure": {"origin_choice": 2, "cell": {"a": 4.18, "c": 9.277}, "sites": [["Li", "4a", 0, 0.75, 0.125], ["Sc", "4b", 0, 0.25, 0.375], ["O", "8e", 0, 0.25, 0.1461]], "relaxed_in": "r²SCAN", "starting_structure": "a calculated one from the Materials Project"}, "values": {"electron_frohlich_coupling": 2.51, "electron_polaron_binding_meV": 207, "electron_polaron_mass_m_e": 1.3, "hole_frohlich_coupling": null, "hole_polaron_binding_meV": null, "hole_polaron_mass_m_e": null, "mean_longitudinal_polar_phonon_meV": 81}, "ground_state": {"method": "r²SCAN", "program": "dft", "energy_above_hull_meV_per_atom": 0, "magnetic_order": "none"}, "notes_on_the_results": {"notes": ["ε∞ is 3.94 and ε₀ is 23.0, and 1/ε∞ − 1/ε₀, as a mean over directions, is 0.208. The longitudinal polar modes that screen most lie between 52 and 95 meV.", "Electrons, at Γ: the conductivity mass is 0.74, and α uses ⟨√m⟩² = 0.81. Summed over the polar modes, α is 2.51, and with a mean phonon of 80 meV the length √(ħ/2mω) is 7.7 Å. The polaron is bound by 207 meV, and its mass is 1.3. By direction and band, the masses run from about 0.55 to 2.2 or more, so one mass stands for them only roughly.", "Holes, at the zone-boundary point k = (0.5, 0.5, 0): the conductivity mass is 1.5, and α uses ⟨√m⟩² = 1.6, over 2 bands. Summed over the polar modes, α is 3.52, and with a mean phonon of 80 meV the length √(ħ/2mω) is 5.4 Å. The polaron is bound by 296 meV, and its mass is 3.5. The bands' mixing, which is left out, would make the polaron heavier. By direction and band, the masses run from about 0.82 to 4.2 or more, so one mass stands for them only roughly. So heavy a carrier, with so short a length, may really be a small polaron, which this model doesn't describe. None of these numbers for the holes counts as a value, since in r²SCAN another valley at Γ, or a flat stretch of the band, lies within 0.05 eV of their edge, and the model leaves that out.", "The remaining notes are on the crystal's structure and ground state.", "Learned potentials relaxed some other structures of this formula and put them higher, and DFT didn't calculate them, so one may still be lower."]}, "run_times": {"this_property": ["r²SCAN DFPT Γ-point phonons, permittivity and Born charges with their ground state (8 atoms, 128 k-points, further k-points of its own for the field's response): 22 s on 4 vCPUs (AMD EPYC).", "r²SCAN single point with band energies, 4 runs (8 atoms, 128 k-points): from 3 s (bands at 3 k-points) to 5 s (bands at 42 k-points) on 4 vCPUs (AMD EPYC), summing to 17 s.", "Together these used 2.6 vCPU-minutes."]}}